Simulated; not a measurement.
{"material": "amorphous SiO₂/largely crystalline HfO₂ with an oxide layer of 75% Ta and 25% Sn", "family": "dipole layers between amorphous silica and largely crystalline hafnia", "design": {"dopant": "Ta", "codopant": "Sn", "share": 25}, "added_cations_1e14_per_cm2": {"Sn": 1.81, "Ta": 5.44}, "method": "Learned potentials made this structure. NEP89 quenched the two films, and PET-MAD relaxed them, and then, with every mass set to 25 u, melted the middle of the stack at 5000 K, held it at 3200 K for 4.5 ps, cooled it to 1400 K in 9 ps and then to 100 K, and relaxed it. r²SCAN at 500 eV (PAW, Γ point, dipole correction) then relaxed it for up to 12 steps, towards 0.12 eV/Å. Atoms tagged 0 stayed where the potentials put them, and those tagged 2 moved as one body. The undoped stacks' and crystalline oxides' values were calculated beforehand in the DFT code, with the same PAW files. A threshold shift is the vacuum step of a blank, which is the same stack with a layer of HfO₂, less this stack's.", "check_against_measurements": "This method missed its check: for six elements, differences between mean shifts were 0.32 V off, where 0.25 was allowed and predicting no change gives 0.44. That supports a large change's direction, and not its size. The other quantities are unchecked. No measured shift was compared for Sn.", "limits": "There is no silicon channel, gate metal or fixed charge, and the layer was put at the interface by hand. The potentials have no explicit long-range electrostatics. PET-MAD's energies favour large dipoles more than r²SCAN's do, so it probably exaggerates differences between layers. The slab's free faces can set its gap. The melt's height is fixed by an assumed volume for each oxide, which the added thickness mostly repeats.", "note": "This is one small glass. Its step scatters from glass to glass by 0.6 to 1.2 V, depending on the layer, so only the mean of many is a prediction. A state's shares are as the DFT code divides it among the atoms, and another division would give other shares.", "zero_of_the_shifts": "The blank only adds HfO₂ to HfO₂, which should shift nothing, yet its vacuum step lies 0.26 ± 0.05 V from that of the stack with no layer, for an unknown cause. So the zero of these shifts is unsure by about that much, and those from the blank were mostly more negative than the measured ones. This layer's mean shift is negative from the blank and positive from the stack with no layer, so the calculation doesn't show which way it moves a threshold.", "threshold_shift_of_all_cells_V": {"mean": -0.155, "standard_error": 0.073, "cells": 118, "mean_from_the_stack_with_no_layer": 0.145}, "left_out_of_the_mean_because": "the gap was under 0.2 eV", "r2SCAN": {"vacuum_step_hafnia_less_silica_eV": -3.555, "slab_gap_eV": 0.032, "highest_filled_state_shares": {"Si": 0.04, "O": 0.96, "Hf": 0.0, "Sn": 0.0, "Ta": 0.0}, "lowest_empty_state_shares": {"Si": 0.0, "O": 0.35, "Hf": 0.05, "Sn": 0.01, "Ta": 0.58}, "threshold_shift_V": 2.159, "largest_force_left_eV_per_angstrom": 0.083, "dopants": {"Sn": {"effective_coordination_number": 4.85, "oxygen_bond_angstrom": 2.039, "share_of_its_oxygens_on_Si": 0.22, "share_of_its_oxygens_on_Hf": 0.56}, "Ta": {"effective_coordination_number": 4.8, "oxygen_bond_angstrom": 1.925, "share_of_its_oxygens_on_Si": 0.35, "share_of_its_oxygens_on_Hf": 0.46}}, "Si_O_Si_bridges": 42, "oxygens_on_one_Si": 12, "O_O_bonds": 0}, "structure_from_the_learned_potentials": {"cell_angstrom": [10.5, 10.5, 30.0], "elements": "Si O O Si O O O O O O O O O O Si O O O O Si O Si O Si O O O Si O O Si O Si Si O O O O O Si O O Si Si Si Si Si O O O O O O Si Si O O O Si Si Si Si O O O O O O Si Si O O O O Hf O O Hf Hf O O Hf O O O O O Hf Hf O O Hf Hf O O Hf O O O O O Hf O O O Hf Hf Hf O O Hf O O O Hf O O O O O O O O Hf O Hf Hf Hf Hf O O O O O O O O Hf Hf Hf Hf O O O O O O O Sn Ta O Ta O O O O O Ta Ta O O Ta O Ta Sn O O O O O O", "tags": "100111110011010010000000101011011001100100010100000110010011110011111001221221222221111112221121211121212221121212221122112211212111221212221111111111111111111111111111111", "positions_angstrom": [[5.409, 5.485, 10.048], [6.033, 1.217, 6.494], [3.886, 8.082, 8.81], [3.115, 6.088, 12.014], [0.243, 7.044, 16.919], [1.527, 6.142, 11.785], [7.913, 0.846, 10.634], [6.295, 4.415, 10.908], [4.447, 2.524, 8.221], [1.002, 2.716, 5.457], [10.418, 1.29, 10.153], [5.902, 3.558, 13.441], [8.086, 0.843, 8.18], [1.391, 7.715, 9.843], [3.244, 1.565, 8.75], [6.092, 9.52, 8.026], [9.975, 7.752, 11.476], [9.304, 9.105, 8.229], [6.905, 5.936, 6.223], [1.547, 9.244, 6.061], [5.449, 5.414, 8.473], [9.769, 4.477, 8.69], [0.288, 3.91, 7.59], [2.596, 6.413, 6.184], [4.284, 1.436, 13.235], [10.462, 9.365, 5.782], [6.953, 1.202, 12.892], [6.982, 0.121, 7.196], [0.474, 8.604, 13.732], [3.914, 5.46, 10.726], [2.14, 1.703, 6.072], [8.244, 4.331, 12.758], [7.787, 0.103, 12.06], [4.805, 9.402, 8.997], [7.857, 9.764, 6.128], [8.957, 3.14, 9.259], [1.134, 9.908, 11.462], [8.753, 5.523, 8.0], [1.642, 5.239, 5.586], [2.144, 4.447, 14.396], [5.622, 3.816, 6.322], [9.032, 7.354, 6.165], [8.516, 5.862, 6.436], [5.769, 1.94, 13.679], [4.952, 2.414, 6.67], [1.262, 0.986, 11.047], [9.152, 8.893, 6.594], [4.192, 6.049, 6.165], [2.104, 0.169, 5.52], [2.278, 7.878, 5.479], [9.487, 4.816, 5.575], [2.557, 1.58, 10.226], [1.621, 1.652, 12.552], [5.515, 5.344, 6.837], [2.284, 7.912, 8.561], [5.17, 9.359, 10.584], [2.138, 6.531, 7.739], [2.01, 1.713, 7.708], [8.883, 1.499, 9.485], [10.46, 9.108, 12.288], [0.47, 6.714, 10.69], [6.63, 4.679, 12.484], [3.814, 0.082, 8.588], [1.738, 9.137, 7.665], [10.378, 5.408, 9.919], [2.403, 0.51, 14.934], [6.125, 6.945, 10.297], [2.694, 2.963, 14.622], [2.736, 1.58, 13.756], [0.465, 4.179, 6.0], [3.65, 2.209, 5.723], [9.285, 10.219, 12.54], [7.339, 10.181, 24.476], [2.092, 3.17, 24.494], [7.554, 8.428, 20.386], [2.092, 10.174, 24.482], [4.535, 6.667, 24.543], [2.177, 8.323, 20.412], [5.964, 3.17, 23.002], [9.779, 3.174, 24.54], [7.339, 3.177, 24.47], [0.719, 10.175, 23.01], [9.781, 6.677, 24.534], [0.482, 8.663, 19.264], [6.093, 10.273, 20.701], [2.251, 8.31, 15.908], [0.182, 1.369, 19.321], [4.968, 3.136, 18.775], [7.6, 4.976, 20.412], [2.091, 6.677, 24.492], [4.535, 3.165, 24.538], [0.721, 3.176, 23.019], [2.136, 5.106, 20.409], [8.609, 8.685, 15.716], [10.104, 4.924, 22.724], [4.727, 0.002, 18.808], [2.128, 8.422, 22.53], [1.386, 10.146, 21.014], [4.24, 6.738, 17.345], [3.696, 4.583, 19.238], [7.376, 8.424, 22.525], [10.26, 6.784, 18.941], [10.102, 8.426, 22.718], [2.075, 6.835, 18.773], [2.131, 4.927, 22.537], [8.634, 8.425, 24.107], [3.383, 1.417, 24.115], [7.452, 1.478, 20.452], [3.97, 8.751, 19.537], [7.377, 4.932, 22.521], [2.068, 1.37, 20.352], [4.534, 10.167, 24.54], [8.61, 10.288, 20.22], [9.78, 10.175, 24.533], [8.63, 1.425, 24.104], [7.374, 1.425, 22.518], [8.297, 0.256, 17.292], [6.22, 6.647, 20.904], [10.103, 1.428, 22.72], [4.848, 1.418, 22.718], [8.542, 3.048, 17.4], [6.182, 3.224, 20.771], [4.853, 4.921, 22.727], [3.383, 8.417, 24.116], [6.232, 5.074, 18.846], [4.762, 6.744, 19.334], [8.631, 4.924, 24.107], [9.934, 10.177, 18.576], [5.965, 10.171, 23.008], [1.328, 3.204, 20.815], [6.883, 6.754, 16.667], [4.11, 1.789, 17.445], [2.127, 1.43, 22.53], [4.851, 8.418, 22.725], [8.737, 6.747, 20.474], [7.341, 6.676, 24.486], [8.603, 2.279, 15.018], [0.722, 6.675, 23.015], [5.97, 6.671, 23.012], [3.386, 4.918, 24.12], [10.203, 3.207, 18.593], [8.695, 3.162, 20.183], [4.053, 1.688, 20.005], [6.321, 8.111, 18.855], [0.456, 10.305, 16.796], [3.465, 6.643, 20.876], [1.067, 2.687, 17.237], [0.852, 6.693, 20.913], [2.208, 1.133, 16.815], [5.699, 7.936, 11.793], [6.468, 1.554, 18.612], [7.293, 8.618, 17.058], [2.574, 0.155, 18.588], [6.307, 6.24, 12.8], [6.167, 3.54, 16.895], [0.532, 4.268, 14.03], [5.842, 9.873, 17.099], [7.31, 1.738, 16.653], [2.442, 6.78, 16.868], [8.694, 8.379, 18.415], [0.607, 4.903, 19.025], [7.399, 5.005, 17.128], [7.011, 9.176, 12.352], [9.205, 3.849, 14.278], [0.187, 8.667, 15.642], [8.535, 5.014, 15.514], [6.09, 1.51, 15.229], [8.721, 5.308, 18.445], [3.898, 7.503, 12.327], [3.141, 5.132, 13.327], [2.226, 5.259, 15.777]]}, "structure_after_r2SCAN": {"cell_angstrom": [10.5, 10.5, 30.0], "elements": "Si O O Si O O O O O O O O O O Si O O O O Si O Si O Si O O O Si O O Si O Si Si O O O O O Si O O Si Si Si Si Si O O O O O O Si Si O O O Si Si Si Si O O O O O O Si Si O O O O Hf O O Hf Hf O O Hf O O O O O Hf Hf O O Hf Hf O O Hf O O O O O Hf O O O Hf Hf Hf O O Hf O O O Hf O O O O O O O O Hf O Hf Hf Hf Hf O O O O O O O O Hf Hf Hf Hf O O O O O O O Sn Ta O Ta O O O O O Ta Ta O O Ta O Ta Sn O O O O O O", "tags": "100111110011010010000000101011011001100100010100000110010011110011111001221221222221111112221121211121212221121212221122112211212111221212221111111111111111111111111111111", "positions_angstrom": [[5.419, 5.598, 10.024], [6.033, 1.217, 6.494], [3.886, 8.082, 8.81], [3.135, 6.202, 11.981], [0.319, 7.514, 16.832], [1.541, 6.186, 11.785], [7.9, 0.935, 10.653], [6.344, 4.547, 10.86], [4.447, 2.524, 8.221], [1.002, 2.716, 5.457], [10.409, 1.329, 10.161], [6.027, 3.747, 13.371], [8.086, 0.843, 8.18], [1.421, 7.741, 9.866], [3.244, 1.565, 8.75], [6.092, 9.52, 8.026], [9.998, 7.8, 11.478], [9.304, 9.105, 8.229], [6.905, 5.936, 6.223], [1.547, 9.244, 6.061], [5.449, 5.414, 8.473], [9.769, 4.477, 8.69], [0.288, 3.91, 7.59], [2.596, 6.413, 6.184], [4.32, 1.719, 13.194], [10.462, 9.365, 5.782], [6.986, 1.289, 12.948], [6.982, 0.121, 7.196], [0.505, 8.694, 13.694], [3.934, 5.55, 10.716], [2.14, 1.703, 6.072], [8.344, 4.606, 12.63], [7.792, 0.19, 12.069], [4.805, 9.402, 8.997], [7.857, 9.764, 6.128], [8.958, 3.156, 9.266], [1.166, 9.996, 11.469], [8.753, 5.523, 8.0], [1.642, 5.239, 5.586], [2.217, 4.71, 14.413], [5.622, 3.816, 6.322], [9.032, 7.354, 6.165], [8.516, 5.862, 6.436], [5.826, 2.156, 13.631], [4.952, 2.414, 6.67], [1.263, 1.067, 11.028], [9.152, 8.893, 6.594], [4.192, 6.049, 6.165], [2.104, 0.169, 5.52], [2.278, 7.878, 5.479], [9.487, 4.816, 5.575], [2.571, 1.633, 10.229], [1.631, 1.793, 12.528], [5.515, 5.344, 6.837], [2.284, 7.912, 8.561], [5.159, 9.457, 10.584], [2.138, 6.531, 7.739], [2.01, 1.713, 7.708], [8.874, 1.51, 9.457], [10.473, 9.181, 12.24], [0.473, 6.742, 10.676], [6.713, 4.864, 12.403], [3.814, 0.082, 8.588], [1.738, 9.137, 7.665], [10.387, 5.422, 9.926], [2.502, 0.76, 14.913], [6.109, 7.067, 10.266], [2.655, 3.17, 14.641], [2.767, 1.806, 13.695], [0.465, 4.179, 6.0], [3.65, 2.209, 5.723], [9.295, 10.28, 12.528], [7.453, 10.761, 24.363], [2.205, 3.75, 24.38], [7.661, 8.994, 20.275], [2.206, 10.754, 24.368], [4.649, 7.247, 24.429], [2.283, 8.89, 20.282], [6.078, 3.75, 22.888], [9.893, 3.754, 24.426], [7.453, 3.757, 24.356], [0.833, 10.755, 22.896], [9.894, 7.257, 24.42], [0.575, 9.223, 19.16], [6.179, 10.832, 20.603], [2.345, 8.709, 15.796], [0.255, 1.932, 19.218], [5.034, 3.698, 18.614], [7.68, 5.543, 20.283], [2.205, 7.257, 24.378], [4.649, 3.745, 24.424], [0.835, 3.756, 22.905], [2.23, 5.674, 20.288], [8.723, 9.236, 15.645], [10.218, 5.505, 22.611], [4.794, 0.573, 18.674], [2.241, 9.002, 22.416], [1.507, 10.72, 20.897], [4.321, 7.23, 17.243], [3.772, 5.139, 19.125], [7.49, 9.004, 22.411], [10.346, 7.339, 18.847], [10.216, 9.006, 22.605], [2.163, 7.379, 18.672], [2.244, 5.507, 22.423], [8.748, 9.005, 23.993], [3.497, 1.997, 24.001], [7.517, 2.042, 20.332], [4.07, 9.307, 19.406], [7.491, 5.512, 22.407], [2.152, 1.946, 20.223], [4.648, 10.747, 24.427], [8.695, 10.858, 20.118], [9.894, 10.755, 24.419], [8.744, 2.005, 23.99], [7.488, 2.006, 22.405], [8.346, 0.79, 17.252], [6.309, 7.195, 20.804], [10.217, 2.008, 22.606], [4.962, 1.998, 22.605], [8.596, 3.631, 17.323], [6.279, 3.792, 20.684], [4.967, 5.501, 22.614], [3.497, 8.997, 24.002], [6.307, 5.601, 18.732], [4.868, 7.292, 19.219], [8.745, 5.505, 23.993], [10.02, 10.733, 18.463], [6.079, 10.751, 22.894], [1.417, 3.775, 20.712], [6.987, 7.301, 16.54], [4.129, 2.378, 17.317], [2.241, 2.01, 22.417], [4.965, 8.999, 22.611], [8.831, 7.313, 20.396], [7.455, 7.256, 24.372], [8.651, 2.697, 14.98], [0.836, 7.256, 22.902], [6.084, 7.251, 22.899], [3.5, 5.498, 24.007], [10.258, 3.769, 18.485], [8.778, 3.712, 20.073], [4.128, 2.264, 19.881], [6.447, 8.599, 18.763], [0.521, 10.786, 16.679], [3.562, 7.214, 20.76], [1.075, 3.186, 17.104], [0.953, 7.262, 20.805], [2.267, 1.668, 16.668], [5.695, 8.054, 11.776], [6.51, 2.111, 18.516], [7.382, 9.146, 16.958], [2.646, 0.715, 18.459], [6.328, 6.386, 12.776], [6.243, 4.072, 16.756], [0.614, 4.603, 14.042], [5.883, 10.353, 17.045], [7.397, 2.265, 16.541], [2.525, 7.196, 16.765], [8.792, 8.929, 18.324], [0.696, 5.45, 18.906], [7.494, 5.534, 16.994], [6.99, 9.29, 12.382], [9.279, 4.248, 14.192], [0.284, 9.118, 15.553], [8.58, 5.478, 15.348], [6.11, 1.886, 15.225], [8.786, 5.89, 18.356], [3.887, 7.627, 12.298], [3.24, 5.27, 13.313], [2.356, 5.587, 15.761]]}, "run_times": ["melt and quench of 2 cells with the learned potential PET-MAD, 64 runs (171 atoms): 2,475 to 5,397 s each on 4 vCPUs (AMD EPYC, Intel Xeon).", "r²SCAN relaxation, 128 runs (171 atoms): 139 to 2,448 s each on 16 vCPUs (AMD EPYC, Intel Xeon).", "HSE06 single point, 4 runs (171 atoms): 484 to 1,053 s each on 16 vCPUs (AMD EPYC, Intel Xeon)."]}